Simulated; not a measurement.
{"formula": "AuCr4Se8", "space_group": "F-43m", "property": "electric field gradients and quadrupole couplings", "method": {"name": "r²SCAN", "program": "dft", "known_error": "In our tests on 74 crystals, none a known magnet or with a U, 83 quadrupole couplings lay typically 10% from the measured ones, but small ones can be far off, and in four salts with nearly degenerate d orbitals Fe's Mössbauer splittings were mostly 1.6 to 3 times too large."}, "notes": ["The gradients are for atoms at rest. Vzz is the tensor's principal value of largest size. A coupling is the size of eQVzz/h, for the isotope's tabulated quadrupole moment Q (Stone, IAEA, INDC(NDS)-0833, 2021). A site's number counts its element's sites in the structure's order.", "Spin–orbit coupling is left out, which can move the gradients at and beside Au. In our tests it moved some heavy elements' by next to nothing, and Bi's in Bi₂Se₃ by over half.", "The gradients are those of the magnetic state, whose order, uneven filling of the orbitals or slight distortion can give a site a gradient or an asymmetry that the structure's symmetry forbids. Where it makes a site's atoms differ, the largest is given. An NQR line leaves out the hyperfine field of that order, which would split it.", "The remaining notes are on the crystal's structure and ground state.", "Without a U, r²SCAN can turn an insulating sulfide or selenide with moments into a metal, as r²SCAN did GaV₄S₈ in our tests, though most such metals had no gap in HSE06 either.", "r²SCAN can give a metal moments that are too large, or that the real one lacks, and can choose the wrong order."], "caution": "Some of these results are doubtful; see the notes after them.", "structure": {"cell": {"a": 10.429}, "sites": [["Au", "4a", 0, 0, 0], ["Cr", "16e", 0.3817, 0.3817, 0.3817], ["Se", "16e", 0.1383, 0.1383, 0.1383], ["Se", "16e", 0.6198, 0.6198, 0.6198]], "relaxed_in": "r²SCAN", "starting_structure": "a guess, made by putting other elements into a known structure and scaling its cell"}, "values": {"sites": {"Au": {"Vzz_1e21_V_per_m2": 0.0}, "Cr": {"Vzz_1e21_V_per_m2": 0.12, "asymmetry": 0.0, "Vzz_axis": "along ⟨111⟩", "isotope": "53Cr", "quadrupole_coupling_size_MHz": 0.442, "highest_NQR_line_MHz": 0.221}, "Se1": {"Vzz_1e21_V_per_m2": 12.4, "asymmetry": 0.0}, "Se2": {"Vzz_1e21_V_per_m2": -4.97, "asymmetry": 0.0}}}, "ground_state": {"method": "r²SCAN", "program": "dft", "energy_above_hull_meV_per_atom": 46, "magnetic_order": "ferromagnetic"}, "notes_on_the_results": {"notes": ["At Cr, a coarser mesh of k-points changes the gradient by 10%.", "Among the atoms of Cr, Vzz lies along 4 different directions.", "By Löwdin's projections, Cr's d orbitals hold 4.78 electrons, and dxy + dx²−y² − (dxz + dyz)/2 − dz² is −0.02, with z along the axis of Vzz. These counts move charge from anions to cations, so they compare only between sites with like neighbours, and to about 0.03 electron. A positive imbalance makes Vzz more positive, but uneven p orbitals, which aren't counted, often outweigh it.", "At Se1 and Se2, a coarser mesh of k-points may change the gradient by up to a quarter, or by 0.04 × 10²¹ V/m² where it is small."]}, "run_times": {"this_property": ["r²SCAN single point with electric field gradients (13 atoms, 9×9×9 k-mesh, spin-polarised): 40 s on 16 vCPUs (AMD EPYC).", "r²SCAN single point with electric field gradients (13 atoms, 7×7×7 k-mesh, spin-polarised): 2.9 min on 4 vCPUs (Intel Xeon).", "r²SCAN single point (13 atoms, 7×7×7 k-mesh, spin-polarised): 3.2 min on 4 vCPUs (Intel Xeon).", "Together these used 35 vCPU-minutes."]}}